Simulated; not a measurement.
{"formula": "Sr2MgAg2Zn", "space_group": "Ibam", "property": "electric field gradients and quadrupole couplings", "method": {"name": "r²SCAN", "program": "dft", "known_error": "In our tests on 74 crystals, 83 quadrupole couplings of various elements lay typically 10% from the measured ones, and within 25% four times in five, though small ones can be far off."}, "notes": ["The gradients are for atoms at rest. Vzz is the tensor's principal value of largest size. A coupling is the size of eQVzz/h, for the isotope's tabulated quadrupole moment Q (Stone, IAEA, INDC(NDS)-0833, 2021)."], "caution": "Some of these results are doubtful; see the notes after them.", "structure": {"cell": {"a": 6.444, "b": 15.305, "c": 6.594}, "sites": [["Sr", "8j", 0.242, 0.3323, 0], ["Mg", "4a", 0, 0, 0.25], ["Ag", "8j", 0.2401, 0.6, 0], ["Zn", "4b", 0.5, 0, 0.25]], "relaxed_in": "r²SCAN", "starting_structure": "a calculated one from the Alexandria database"}, "values": {"sites": {"Sr": {"Vzz_1e21_V_per_m2": 1.47, "asymmetry": 0.3, "isotope": "87Sr", "quadrupole_coupling_size_MHz": 10.8, "highest_NQR_line_MHz": 1.79}, "Mg": {"Vzz_1e21_V_per_m2": -0.36, "asymmetry": 0.73, "isotope": "25Mg", "quadrupole_coupling_size_MHz": 1.74, "highest_NQR_line_MHz": 0.481}, "Ag": {"Vzz_1e21_V_per_m2": 2.52, "asymmetry": 0.11}, "Zn": {"Vzz_1e21_V_per_m2": 0.68, "asymmetry": 0.04, "Vzz_axis": "along c", "isotope": "67Zn", "quadrupole_coupling_size_MHz": 2.0, "highest_NQR_line_MHz": 0.599}}}, "ground_state": {"method": "r²SCAN", "program": "dft", "energy_above_hull_meV_per_atom": 48, "magnetic_order": "none"}, "notes_on_the_results": {"notes": ["At Zn, a coarser mesh of k-points changes the gradient by 18%.", "At Sr, Mg and Ag, a coarser mesh of k-points may change the gradient by up to a quarter, or by 0.04 × 10²¹ V/m² where it is small."]}, "run_times": {"this_property": ["r²SCAN single point with electric field gradients, 2 runs (12 atoms): 11 s (288 k-points) and 19 s (600 k-points) on 16 vCPUs (AMD EPYC)."]}}